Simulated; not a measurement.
{"series": "Core levels after adsorption of Mo(CO)6 on the close-packed faces of bare metals", "what_changes": "the metal", "about": "These values are gathered from the members' own records, and the series may have further members that aren't given here. A pair of members is compared in the methods that have both. The methods disagree on it if two put it in opposite orders, each by more than any stated margin, and it's otherwise too close to tell if one is within that margin. Signs are counted likewise. A percentage is null where the mean size is within the margin. Agreement between methods doesn't show that they're right.", "quantities": [{"quantity": "Mo 3d5/2 binding energy from the Fermi level, in eV", "methods_and_checks": ["Plane-wave PAW DFT in VASP 6.6.1, as the difference of total energies with and without a core hole, corrected on a surface for the hole's periodic images. Each functional takes the same structure, which r²SCAN+rVV10 in our DFT code relaxed, mostly from a learned potential's proposal. Each element's binding energies are tied to one measured line, so the functionals' agreement on their size shows little, and it's their changes between members that test them. The runs have a frozen core, and on our test molecules r²SCAN's 2p shifts of Al, Si, P and S were on average 6 to 7% larger than all-electron PySCF's, by up to 0.6 eV, and some metals' were off by as large a share or more. A small shift whose initial- and final-state parts nearly cancel can be off by a larger one. A member with unlike atoms of an element gives the sort that its note names. Unless the quantity names an element, that atom can be of another element from one member to the next, as the one that binds comes first. Outside metals each face has its own zero, its vacuum level, so a change of binding energy between faces includes that of their potentials, and spectra wouldn't show it as it stands. Members can differ in their site and coverage, and their own records have the known errors."], "members": [{"member": "bare Co(0001)", "note": "", "r²SCAN": 227.86, "RPBE": 227.89, "PBEsol": 227.84}, {"member": "bare Mo(110)", "note": "", "r²SCAN": 228.05, "RPBE": 228.06, "PBEsol": 228.02}, {"member": "bare Pd(111)", "note": "", "r²SCAN": 227.81, "RPBE": 227.83, "PBEsol": 227.78}, {"member": "bare Ta(110)", "note": "", "r²SCAN": 228.11, "RPBE": 228.09, "PBEsol": 228.04}, {"member": "bare W(110)", "note": "", "r²SCAN": 227.89, "RPBE": 227.9, "PBEsol": 227.85}, {"member": "bare Pt(111)", "note": "", "r²SCAN": 227.84, "RPBE": 227.86, "PBEsol": 227.82}], "agreement": {"margin": 0.1, "all methods": {"on_each_member's_sign": {"agree": 6, "disagree": 0}, "on_each_pair's_order": {"agree": 8, "disagree": 0, "too_close_to_tell": 7}}, "RPBE against r²SCAN": {"on_each_member's_sign": {"agree": 6, "disagree": 0}, "on_each_pair's_order": {"agree": 8, "disagree": 0, "too_close_to_tell": 7}, "mean_difference": 0.0117, "mean_absolute_difference_as_percent_of_the_mean_size": 0.0, "mean_absolute_difference_in_changes_between_members_as_percent_of_their_mean_size": 13.4}, "PBEsol against r²SCAN": {"on_each_member's_sign": {"agree": 6, "disagree": 0}, "on_each_pair's_order": {"agree": 8, "disagree": 0, "too_close_to_tell": 7}, "mean_difference": -0.035, "mean_absolute_difference_as_percent_of_the_mean_size": 0.0, "mean_absolute_difference_in_changes_between_members_as_percent_of_their_mean_size": 14.4}}}, {"quantity": "shift from free Mo(CO)6's Mo bonded to 6 C, in eV", "methods_and_checks": ["Plane-wave PAW DFT in VASP 6.6.1, as the difference of total energies with and without a core hole, corrected on a surface for the hole's periodic images. Each functional takes the same structure, which r²SCAN+rVV10 in our DFT code relaxed, mostly from a learned potential's proposal. Each element's binding energies are tied to one measured line, so the functionals' agreement on their size shows little, and it's their changes between members that test them. The runs have a frozen core, and on our test molecules r²SCAN's 2p shifts of Al, Si, P and S were on average 6 to 7% larger than all-electron PySCF's, by up to 0.6 eV, and some metals' were off by as large a share or more. A small shift whose initial- and final-state parts nearly cancel can be off by a larger one. A member with unlike atoms of an element gives the sort that its note names. Unless the quantity names an element, that atom can be of another element from one member to the next, as the one that binds comes first. Outside metals each face has its own zero, its vacuum level, so a change of binding energy between faces includes that of their potentials, and spectra wouldn't show it as it stands. Members can differ in their site and coverage, and their own records have the known errors."], "members": [{"member": "bare Co(0001)", "note": "", "r²SCAN": -1.97, "RPBE": -2.04, "PBEsol": -1.85}, {"member": "bare Mo(110)", "note": "", "r²SCAN": -2.16, "RPBE": -2.2, "PBEsol": -2.03}, {"member": "bare Pd(111)", "note": "", "r²SCAN": -1.76, "RPBE": -1.8, "PBEsol": -1.61}, {"member": "bare Ta(110)", "note": "", "r²SCAN": -1.85, "RPBE": -1.96, "PBEsol": -1.87}, {"member": "bare W(110)", "note": "", "r²SCAN": -2.05, "RPBE": -2.13, "PBEsol": -2.02}, {"member": "bare Pt(111)", "note": "", "r²SCAN": -1.22, "RPBE": -1.32, "PBEsol": -1.14}], "agreement": {"margin": 0.1, "all methods": {"on_each_member's_sign": {"agree": 6, "disagree": 0}, "on_each_pair's_order": {"agree": 11, "disagree": 0, "too_close_to_tell": 4}}, "RPBE against r²SCAN": {"on_each_member's_sign": {"agree": 6, "disagree": 0}, "on_each_pair's_order": {"agree": 11, "disagree": 0, "too_close_to_tell": 4}, "mean_difference": -0.0733, "mean_absolute_difference_as_percent_of_the_mean_size": 4.0, "mean_absolute_difference_in_changes_between_members_as_percent_of_their_mean_size": 9.5}, "PBEsol against r²SCAN": {"on_each_member's_sign": {"agree": 6, "disagree": 0}, "on_each_pair's_order": {"agree": 11, "disagree": 0, "too_close_to_tell": 4}, "mean_difference": 0.0817, "mean_absolute_difference_as_percent_of_the_mean_size": 4.8, "mean_absolute_difference_in_changes_between_members_as_percent_of_their_mean_size": 20.9}}}, {"quantity": "O 1s binding energy from the Fermi level, in eV", "methods_and_checks": ["Plane-wave PAW DFT in VASP 6.6.1, as the difference of total energies with and without a core hole, corrected on a surface for the hole's periodic images. Each functional takes the same structure, which r²SCAN+rVV10 in our DFT code relaxed, mostly from a learned potential's proposal. Each element's binding energies are tied to one measured line, so the functionals' agreement on their size shows little, and it's their changes between members that test them. The runs have a frozen core, and on our test molecules r²SCAN's 2p shifts of Al, Si, P and S were on average 6 to 7% larger than all-electron PySCF's, by up to 0.6 eV, and some metals' were off by as large a share or more. A small shift whose initial- and final-state parts nearly cancel can be off by a larger one. A member with unlike atoms of an element gives the sort that its note names. Unless the quantity names an element, that atom can be of another element from one member to the next, as the one that binds comes first. Outside metals each face has its own zero, its vacuum level, so a change of binding energy between faces includes that of their potentials, and spectra wouldn't show it as it stands. Members can differ in their site and coverage, and their own records have the known errors."], "members": [{"member": "bare Co(0001)", "note": "", "r²SCAN": 530.78, "RPBE": 530.79, "PBEsol": 530.92}, {"member": "bare Mo(110)", "note": "", "r²SCAN": 531.15, "RPBE": 531.2, "PBEsol": 531.37}, {"member": "bare Pd(111)", "note": "", "r²SCAN": 530.75, "RPBE": 530.74, "PBEsol": 530.86}, {"member": "bare Ta(110)", "note": "", "r²SCAN": 532.19, "RPBE": 532.21, "PBEsol": 532.4}, {"member": "bare W(110)", "note": "", "r²SCAN": 531.36, "RPBE": 531.41, "PBEsol": 531.59}, {"member": "bare Pt(111)", "note": "", "r²SCAN": 531.83, "RPBE": 531.79, "PBEsol": 531.87}], "agreement": {"margin": 0.1, "all methods": {"on_each_member's_sign": {"agree": 6, "disagree": 0}, "on_each_pair's_order": {"agree": 14, "disagree": 0, "too_close_to_tell": 1}}, "RPBE against r²SCAN": {"on_each_member's_sign": {"agree": 6, "disagree": 0}, "on_each_pair's_order": {"agree": 14, "disagree": 0, "too_close_to_tell": 1}, "mean_difference": 0.0133, "mean_absolute_difference_as_percent_of_the_mean_size": 0.0, "mean_absolute_difference_in_changes_between_members_as_percent_of_their_mean_size": 6.1}, "PBEsol against r²SCAN": {"on_each_member's_sign": {"agree": 6, "disagree": 0}, "on_each_pair's_order": {"agree": 14, "disagree": 0, "too_close_to_tell": 1}, "mean_difference": 0.158, "mean_absolute_difference_as_percent_of_the_mean_size": 0.0, "mean_absolute_difference_in_changes_between_members_as_percent_of_their_mean_size": 12.8}}}, {"quantity": "shift from free Mo(CO)6's O bonded to C, in eV", "methods_and_checks": ["Plane-wave PAW DFT in VASP 6.6.1, as the difference of total energies with and without a core hole, corrected on a surface for the hole's periodic images. Each functional takes the same structure, which r²SCAN+rVV10 in our DFT code relaxed, mostly from a learned potential's proposal. Each element's binding energies are tied to one measured line, so the functionals' agreement on their size shows little, and it's their changes between members that test them. The runs have a frozen core, and on our test molecules r²SCAN's 2p shifts of Al, Si, P and S were on average 6 to 7% larger than all-electron PySCF's, by up to 0.6 eV, and some metals' were off by as large a share or more. A small shift whose initial- and final-state parts nearly cancel can be off by a larger one. A member with unlike atoms of an element gives the sort that its note names. Unless the quantity names an element, that atom can be of another element from one member to the next, as the one that binds comes first. Outside metals each face has its own zero, its vacuum level, so a change of binding energy between faces includes that of their potentials, and spectra wouldn't show it as it stands. Members can differ in their site and coverage, and their own records have the known errors."], "members": [{"member": "bare Co(0001)", "note": "", "r²SCAN": -3.99, "RPBE": -3.99, "PBEsol": -3.77}, {"member": "bare Mo(110)", "note": "", "r²SCAN": -4.0, "RPBE": -3.93, "PBEsol": -3.68}, {"member": "bare Pd(111)", "note": "", "r²SCAN": -3.75, "RPBE": -3.75, "PBEsol": -3.54}, {"member": "bare Ta(110)", "note": "", "r²SCAN": -2.7, "RPBE": -2.7, "PBEsol": -2.52}, {"member": "bare W(110)", "note": "", "r²SCAN": -3.51, "RPBE": -3.47, "PBEsol": -3.29}, {"member": "bare Pt(111)", "note": "", "r²SCAN": -2.17, "RPBE": -2.24, "PBEsol": -2.09}], "agreement": {"margin": 0.1, "all methods": {"on_each_member's_sign": {"agree": 6, "disagree": 0}, "on_each_pair's_order": {"agree": 14, "disagree": 0, "too_close_to_tell": 1}}, "RPBE against r²SCAN": {"on_each_member's_sign": {"agree": 6, "disagree": 0}, "on_each_pair's_order": {"agree": 14, "disagree": 0, "too_close_to_tell": 1}, "mean_difference": 0.00667, "mean_absolute_difference_as_percent_of_the_mean_size": 0.9, "mean_absolute_difference_in_changes_between_members_as_percent_of_their_mean_size": 6.2}, "PBEsol against r²SCAN": {"on_each_member's_sign": {"agree": 6, "disagree": 0}, "on_each_pair's_order": {"agree": 14, "disagree": 0, "too_close_to_tell": 1}, "mean_difference": 0.205, "mean_absolute_difference_as_percent_of_the_mean_size": 6.1, "mean_absolute_difference_in_changes_between_members_as_percent_of_their_mean_size": 10.0}}}, {"quantity": "C 1s binding energy from the Fermi level, in eV", "methods_and_checks": ["Plane-wave PAW DFT in VASP 6.6.1, as the difference of total energies with and without a core hole, corrected on a surface for the hole's periodic images. Each functional takes the same structure, which r²SCAN+rVV10 in our DFT code relaxed, mostly from a learned potential's proposal. Each element's binding energies are tied to one measured line, so the functionals' agreement on their size shows little, and it's their changes between members that test them. The runs have a frozen core, and on our test molecules r²SCAN's 2p shifts of Al, Si, P and S were on average 6 to 7% larger than all-electron PySCF's, by up to 0.6 eV, and some metals' were off by as large a share or more. A small shift whose initial- and final-state parts nearly cancel can be off by a larger one. A member with unlike atoms of an element gives the sort that its note names. Unless the quantity names an element, that atom can be of another element from one member to the next, as the one that binds comes first. Outside metals each face has its own zero, its vacuum level, so a change of binding energy between faces includes that of their potentials, and spectra wouldn't show it as it stands. Members can differ in their site and coverage, and their own records have the known errors."], "members": [{"member": "bare Co(0001)", "note": "", "r²SCAN": 285.13, "RPBE": 285.17, "PBEsol": 285.38}, {"member": "bare Mo(110)", "note": "", "r²SCAN": 284.46, "RPBE": 284.51, "PBEsol": 284.74}, {"member": "bare Pd(111)", "note": "", "r²SCAN": 285.41, "RPBE": 285.4, "PBEsol": 285.61}, {"member": "bare Ta(110)", "note": "", "r²SCAN": 284.17, "RPBE": 284.27, "PBEsol": 284.51}, {"member": "bare W(110)", "note": "", "r²SCAN": 284.5, "RPBE": 284.58, "PBEsol": 284.8}, {"member": "bare Pt(111)", "note": "", "r²SCAN": 285.95, "RPBE": 285.84, "PBEsol": 286.04}], "agreement": {"margin": 0.1, "all methods": {"on_each_member's_sign": {"agree": 6, "disagree": 0}, "on_each_pair's_order": {"agree": 14, "disagree": 0, "too_close_to_tell": 1}}, "RPBE against r²SCAN": {"on_each_member's_sign": {"agree": 6, "disagree": 0}, "on_each_pair's_order": {"agree": 14, "disagree": 0, "too_close_to_tell": 1}, "mean_difference": 0.025, "mean_absolute_difference_as_percent_of_the_mean_size": 0.0, "mean_absolute_difference_in_changes_between_members_as_percent_of_their_mean_size": 10.7}, "PBEsol against r²SCAN": {"on_each_member's_sign": {"agree": 6, "disagree": 0}, "on_each_pair's_order": {"agree": 14, "disagree": 0, "too_close_to_tell": 1}, "mean_difference": 0.243, "mean_absolute_difference_as_percent_of_the_mean_size": 0.1, "mean_absolute_difference_in_changes_between_members_as_percent_of_their_mean_size": 12.8}}}, {"quantity": "shift from free Mo(CO)6's C bonded to O and Mo, in eV", "methods_and_checks": ["Plane-wave PAW DFT in VASP 6.6.1, as the difference of total energies with and without a core hole, corrected on a surface for the hole's periodic images. Each functional takes the same structure, which r²SCAN+rVV10 in our DFT code relaxed, mostly from a learned potential's proposal. Each element's binding energies are tied to one measured line, so the functionals' agreement on their size shows little, and it's their changes between members that test them. The runs have a frozen core, and on our test molecules r²SCAN's 2p shifts of Al, Si, P and S were on average 6 to 7% larger than all-electron PySCF's, by up to 0.6 eV, and some metals' were off by as large a share or more. A small shift whose initial- and final-state parts nearly cancel can be off by a larger one. A member with unlike atoms of an element gives the sort that its note names. Unless the quantity names an element, that atom can be of another element from one member to the next, as the one that binds comes first. Outside metals each face has its own zero, its vacuum level, so a change of binding energy between faces includes that of their potentials, and spectra wouldn't show it as it stands. Members can differ in their site and coverage, and their own records have the known errors."], "members": [{"member": "bare Co(0001)", "note": "", "r²SCAN": -3.26, "RPBE": -3.1, "PBEsol": -2.91}, {"member": "bare Mo(110)", "note": "", "r²SCAN": -4.31, "RPBE": -4.1, "PBEsol": -3.92}, {"member": "bare Pd(111)", "note": "", "r²SCAN": -2.7, "RPBE": -2.58, "PBEsol": -2.4}, {"member": "bare Ta(110)", "note": "", "r²SCAN": -4.34, "RPBE": -4.13, "PBEsol": -4.01}, {"member": "bare W(110)", "note": "", "r²SCAN": -3.98, "RPBE": -3.79, "PBEsol": -3.69}, {"member": "bare Pt(111)", "note": "", "r²SCAN": -1.67, "RPBE": -1.69, "PBEsol": -1.52}], "agreement": {"margin": 0.1, "all methods": {"on_each_member's_sign": {"agree": 6, "disagree": 0}, "on_each_pair's_order": {"agree": 14, "disagree": 0, "too_close_to_tell": 1}}, "RPBE against r²SCAN": {"on_each_member's_sign": {"agree": 6, "disagree": 0}, "on_each_pair's_order": {"agree": 14, "disagree": 0, "too_close_to_tell": 1}, "mean_difference": 0.145, "mean_absolute_difference_as_percent_of_the_mean_size": 4.5, "mean_absolute_difference_in_changes_between_members_as_percent_of_their_mean_size": 7.7}, "PBEsol against r²SCAN": {"on_each_member's_sign": {"agree": 6, "disagree": 0}, "on_each_pair's_order": {"agree": 14, "disagree": 0, "too_close_to_tell": 1}, "mean_difference": 0.302, "mean_absolute_difference_as_percent_of_the_mean_size": 8.9, "mean_absolute_difference_in_changes_between_members_as_percent_of_their_mean_size": 7.5}}}, {"quantity": "shift from the substrate's own line, of a surface atom that the species has changed, in eV", "methods_and_checks": ["Plane-wave PAW DFT in VASP 6.6.1, as the difference of total energies with and without a core hole, corrected on a surface for the hole's periodic images. Each functional takes the same structure, which r²SCAN+rVV10 in our DFT code relaxed, mostly from a learned potential's proposal. Each element's binding energies are tied to one measured line, so the functionals' agreement on their size shows little, and it's their changes between members that test them. The runs have a frozen core, and on our test molecules r²SCAN's 2p shifts of Al, Si, P and S were on average 6 to 7% larger than all-electron PySCF's, by up to 0.6 eV, and some metals' were off by as large a share or more. A small shift whose initial- and final-state parts nearly cancel can be off by a larger one. A member with unlike atoms of an element gives the sort that its note names. Unless the quantity names an element, that atom can be of another element from one member to the next, as the one that binds comes first. Outside metals each face has its own zero, its vacuum level, so a change of binding energy between faces includes that of their potentials, and spectra wouldn't show it as it stands. Members can differ in their site and coverage, and their own records have the known errors."], "members": [{"member": "bare Co(0001)", "note": "2p3/2 of surface Co bonded to 9 Co, and to C and Mo of the species; its own record has a doubt; its sort is unchecked against measurements", "r²SCAN": -0.01, "RPBE": 0.01, "PBEsol": -0.01}, {"member": "bare Mo(110)", "note": "3d5/2 of surface Mo bonded to 10 Mo, and to 2 C of the species; its own record has a doubt; its sort is unchecked against measurements", "r²SCAN": -0.31, "RPBE": -0.31, "PBEsol": -0.32}, {"member": "bare Pd(111)", "note": "3d5/2 of surface Pd bonded to 9 Pd, and to C of the species; the mean of 1 at 0.42 and 2 at 0.82 in r²SCAN; its sort is unchecked against measurements", "r²SCAN": 0.68, "RPBE": 0.62, "PBEsol": 0.58}, {"member": "bare Ta(110)", "note": "4f7/2 of surface Ta bonded to 10 Ta, and to 2 C and Mo of the species; its sort is unchecked against measurements", "r²SCAN": 0.63, "RPBE": 0.56, "PBEsol": 0.54}, {"member": "bare W(110)", "note": "4f7/2 of surface W bonded to 10 W, and to O and C of the species; its sort is unchecked against measurements", "r²SCAN": -0.04, "RPBE": -0.04, "PBEsol": -0.04}, {"member": "bare Pt(111)", "note": "4f7/2 of surface Pt bonded to 9 Pt, and to C of the species; its sort is unchecked against measurements", "r²SCAN": 0.76, "RPBE": 0.68, "PBEsol": 0.66}], "agreement": {"margin": 0.1, "all methods": {"on_each_member's_sign": {"agree": 4, "disagree": 0, "too_close_to_tell": 2}, "on_each_pair's_order": {"agree": 12, "disagree": 0, "too_close_to_tell": 3}}, "RPBE against r²SCAN": {"on_each_member's_sign": {"agree": 4, "disagree": 0, "too_close_to_tell": 2}, "on_each_pair's_order": {"agree": 12, "disagree": 0, "too_close_to_tell": 3}, "mean_difference": -0.0317, "mean_absolute_difference_as_percent_of_the_mean_size": 9.5, "mean_absolute_difference_in_changes_between_members_as_percent_of_their_mean_size": 9.4}, "PBEsol against r²SCAN": {"on_each_member's_sign": {"agree": 4, "disagree": 0, "too_close_to_tell": 2}, "on_each_pair's_order": {"agree": 12, "disagree": 0, "too_close_to_tell": 3}, "mean_difference": -0.05, "mean_absolute_difference_as_percent_of_the_mean_size": 12.3, "mean_absolute_difference_in_changes_between_members_as_percent_of_their_mean_size": 10.8}}}]}